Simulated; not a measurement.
{"formula": "ScNi2In", "space_group": "P6_3/mmc", "property": "electric field gradients and quadrupole couplings", "method": {"name": "r²SCAN", "program": "our DFT code", "known_error": "In our tests on 74 crystals, 83 quadrupole couplings of various elements lay typically 10% from the measured ones, and within 25% four times in five, though small ones can be far off."}, "notes": ["The gradients are for atoms at rest. Vzz is the tensor's principal value of largest size. A coupling is the size of eQVzz/h, for the isotope's tabulated quadrupole moment Q (Stone, IAEA, INDC(NDS)-0833, 2021).", "Spin–orbit coupling is left out, which can move the gradients at and beside In. In our tests it moved some heavy elements' by next to nothing, and Bi's in Bi₂Se₃ by over half.", "The gradient at Ni is less sure than the known error says. In our repeats of gradients over 0.3 × 10²¹ V/m² that passed our other checks, our DFT code's and VASP's sizes differed by over a quarter at 17 of 48 sites of Ni and 12 of 44 of Ir, against 4% of all others."], "caution": "Some of these results are doubtful; see the notes after them.", "structure": {"cell": {"a": 4.345, "c": 7.613}, "sites": [["Sc", "2a", 0, 0, 0], ["Ni", "4f", "1/3", "2/3", 0.5941], ["In", "2c", "1/3", "2/3", 0.25]], "relaxed_in": "r²SCAN", "starting_structure": "a calculated one from the Open Quantum Materials Database"}, "values": {"sites": {"Sc": {"Vzz_1e21_V_per_m2": 5.76, "asymmetry": 0.0, "isotope": "45Sc", "quadrupole_coupling_size_MHz": 30.6, "highest_NQR_line_MHz": 6.57}, "Ni": {"Vzz_1e21_V_per_m2": -1.09, "asymmetry": 0.0, "isotope": "61Ni", "quadrupole_coupling_size_MHz": 4.26, "highest_NQR_line_MHz": 2.13}, "In": {"Vzz_1e21_V_per_m2": -10.4, "asymmetry": 0.0, "Vzz_axis": "along c (towards a neighbouring Ni)", "isotope": "115In", "quadrupole_coupling_size_MHz": 194, "highest_NQR_line_MHz": 32.3}}}, "ground_state": {"method": "r²SCAN", "program": "our DFT code", "energy_above_hull_meV_per_atom": 31, "magnetic_order": "none"}, "notes_on_the_results": {"notes": ["By Löwdin's projections, In's p orbital along the axis of Vzz holds 1.00 electrons, and the two across it 0.92 each on average. These counts move charge from anions to cations, so they compare only between sites with like neighbours, and to about 0.03 electron. In our tests an imbalance of under 0.2 electron followed the gradient poorly.", "At Sc and Ni, a coarser mesh of k-points may change the gradient by up to a quarter, or by 0.04 × 10²¹ V/m² where it is small.", "The remaining notes are on the crystal's structure and ground state.", "Another structure of this formula, one from the Materials Project in space group Fm-3m, lies 23 meV per atom below the crystal."]}, "run_times": {"this_property": ["Our DFT code, r²SCAN single point with electric field gradients (8 atoms, 3,971 k-points): 18 s on 16 vCPUs (AMD EPYC).", "Our DFT code, r²SCAN single point with electric field gradients (8 atoms, 2,025 k-points): 25 s on 4 vCPUs (AMD EPYC).", "Our DFT code, r²SCAN single point (8 atoms, 1,008 k-points): 27 s on 4 vCPUs (AMD EPYC).", "Together these used 8.3 vCPU-minutes."]}}